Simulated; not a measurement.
{"formula": "Zn6Ga2Al", "space_group": "C2/m", "property": "relaxed structure and formation energy", "method": {"name": "r²SCAN", "program": "dft", "known_error": "On alloys and other crystals with few anions or none in our tests, it missed measured formation enthalpies by 0.05 eV per atom and volumes by 1.5% on average. Its competing phases and elements may have used any of our builds. Put on one zero, their energies agreed within 0.13 meV per atom in nine of ten, but about one magnetic run in fifty ended in another state."}, "notes": ["The hull is built from a list of measured and predicted phases of these elements, in the same method. Most of those were relaxed by a learned potential and then loosely by DFT, which in a few left the potential's cell as it was.", "The states at the Fermi level are averaged over about 0.1 eV.", "A label such as Zn1 counts that element's sites, in the structure's order.", "The formation energy is relative to hcp Zn, α-Ga and fcc Al."], "caution": "Some of these results are doubtful; see the notes after them.", "structure": {"cell": {"a": 8.063, "b": 5.01, "c": 7.295, "beta": 89.39}, "sites": [["Zn", "4i", 0.2551, 0, 0.5058], ["Zn", "8j", 0.0106, 0.2496, 0.6847], ["Ga", "4i", 0.3322, 0, 0.9471], ["Al", "2a", 0, 0, 0]], "relaxed_in": "r²SCAN", "before_relaxation": {"source": "a calculated one from the Alexandria database", "space_group": "C2/m", "cell": {"a": 9.108, "b": 5.251, "c": 6.483, "beta": 100.58}, "sites": [["Zn", "4i", 0.1894, 0, 0.3999], ["Zn", "8j", 0.0818, 0.259, 0.6961], ["Ga", "4i", 0.3422, 0, 0.8909], ["Al", "2a", 0, 0, 0]]}}, "values": {"formation_energy_eV_per_atom": 0.073, "energy_above_hull_meV_per_atom": 73, "cohesive_energy_eV_per_atom": 1.94, "band_gap_eV": 0.0, "states_at_fermi_level_per_eV_per_atom": 0.25, "unenhanced_sommerfeld_coefficient_mJ_per_K2_per_mol_of_atoms": 0.6, "density_g_per_cm3": 6.3, "volume_Å3_per_atom": 16.37, "magnetic_order": "none", "dimensions_of_bonding": 3, "is_polar": false, "nearest_neighbours_Å": {"Zn–Zn": 2.5, "Zn–Al": 2.62, "Zn–Ga": 2.69}, "neighbours": {"Zn1": "10 Zn at 2.51 to 2.85 Å and 1 Ga at 3.29 Å", "Zn2": "7 Zn at 2.50 to 2.85 Å, 1 Al at 2.62 Å and 2 Ga at 2.69 and 3.24 Å", "Ga": "5 Zn (2 at 2.69, 2 at 3.24 and 1 at 3.29 Å), 3 Al (1 at 2.70 and 2 at 2.87 Å) and 3 Ga (1 at 2.82 and 2 at 2.93 Å)", "Al": "4 Zn at 2.62 Å and 6 Ga (2 at 2.70 and 4 at 2.87 Å)"}, "lowest_mixture_of_other_formulas": [{"formula": "Zn", "share_of_atoms": 0.667}, {"formula": "Ga", "share_of_atoms": 0.222}, {"formula": "Al", "share_of_atoms": 0.111}], "energy_above_that_mixture_meV_per_atom": 73}, "notes_on_the_results": {"notes": ["DFT reaches this structure both by itself and after a learned potential has taken the relaxation's first steps. No distortion of lower symmetry was looked for, except any that an order of spins or orbitals brings, so the crystal may be unstable against one.", "The crystal's relaxation moved far from the starting structure.", "Another structure of this formula, one from Alexandria in space group P-1, lies 12 meV per atom below the crystal. That structure has a formation energy of 0.061 eV per atom and 15.3 Å³ per atom, and is listed with 9 atoms in its primitive cell. On its own mesh of k-points, that structure's gap is zero in r²SCAN.", "No lower state came from starting with parallel or opposed spins."]}, "run_times": {"relaxation_and_ground_state": ["The learned potential PET-MAD, first guess at the structure, which DFT may not use (9 atoms): 10 s on 4 vCPUs (AMD EPYC).", "r²SCAN single point, 4 runs (9 atoms): from 12 s (256 k-points, light settings) to 17 s (240 k-points, light settings) on 4 vCPUs (Intel Xeon), summing to 56 s.", "r²SCAN single point, 9 runs: from 3 s (9 atoms, 240 k-points, spin-polarised, light settings) to 23 s (18 atoms, 128 k-points, spin-polarised, light settings) on 16 vCPUs, summing to 1.7 min.", "r²SCAN relaxation, 4 runs (9 atoms): from 13 s (288 k-points, 8 steps) to 41 s (640 k-points, 8 steps) on 16 vCPUs (Intel Xeon), summing to 93 s.", "r²SCAN relaxation (9 atoms, 100 k-points, 10 steps): 28 s on 4 vCPUs (Intel Xeon).", "r²SCAN single point with band energies (9 atoms, 288 k-points, bands at 401 k-points): 24 s on 16 vCPUs (Intel Xeon).", "Together these used 65 vCPU-minutes."]}}